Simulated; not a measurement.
{"series": "Hf(N(CH3)2)3(Cp)* → Hf(N(CH3)2)3* + (Cp)* (Cp is cyclopentadienyl, C5H5), on the clean faces of conductors", "what_changes": "the face", "about": "These values are gathered from the members' own records, and the series may have further members that aren't given here. A pair of members is compared in the methods that have both. The methods disagree on it if two put it in opposite orders, each by more than any stated margin, and it's otherwise too close to tell if one is within that margin. Signs are counted likewise. A percentage is null where the mean size is within the margin. Agreement between methods doesn't show that they're right.", "quantities": [{"quantity": "the reaction's energy, in eV", "methods_and_checks": ["Plane-wave PAW DFT. rev-vdW-DF2 made the structures and vibrations, from starts that learned potentials proposed, and r²SCAN+rVV10, optB88-vdW and RPBE are single points on those structures. optB88-vdW is close kin to rev-vdW-DF2, so their agreement shows little, and RPBE has no dispersion, so it binds large fragments too weakly. A star marks what is adsorbed. Each fragment is alone in its cell on a clean face, where a film that grows is crowded and rough. Energies are electronic, with no zero-point energy unless they say so. Against 9 binding energies of H, O and small molecules on Ru, Rh and Ir, derived from measurements, the mean absolute error was 0.33 eV (29% of the mean size) in rev-vdW-DF2, 0.49 (43%) in r²SCAN+rVV10, 0.33 (29%) in optB88-vdW and 0.29 (25%) in RPBE. In rev-vdW-DF2, all of them were too strong. RPBE's error is mostly that of NH₃ and two alkanes, which it binds too weakly or not at all. In rev-vdW-DF2, 7 differences between them of over 0.2 eV (0.61 on average) were 25% off, and 100% had the right sign. So rev-vdW-DF2 missed our pass mark (0.2 eV and 25%, with differences under 50% off and 85% right in sign). Trends between faces are barely tested. No measured case had a halogen, a precursor or a large ligand, or was on Mo or a compound. In all 26 whole reactions that were checked against tabulated enthalpies (of metal halides, carbonyls and RuO₄), all four methods put the way from the gaseous precursor to the film too far uphill, by a mean 1.6 to 1.9 eV a molecule (47% to 57% of the mean size). Their spread doesn't show this error, and how it's shared among the steps is unknown."], "members": [{"member": "HfN(100)", "rev-vdW-DF2": -0.93, "r²SCAN+rVV10": -1.03, "optB88-vdW": -0.97, "RPBE": -1.46}, {"member": "HfSi(210)", "note": "Hf(N(CH3)2)3(Cp)* is taken as it lands from the gas, with no full bond from its Hf to the slab. A form with one may be much lower, and may be the one in which it lands on another face.", "rev-vdW-DF2": -1.59, "r²SCAN+rVV10": -1.55, "optB88-vdW": -1.5, "RPBE": -1.31}], "agreement": {"margin": 0.05, "all methods but RPBE": {"on_each_member's_sign": {"agree": 2, "disagree": 0}, "on_each_pair's_order": {"agree": 1, "disagree": 0}}, "all methods": {"on_each_member's_sign": {"agree": 2, "disagree": 0}, "on_each_pair's_order": {"agree": 0, "disagree": 1}}, "r²SCAN+rVV10 against rev-vdW-DF2": {"on_each_member's_sign": {"agree": 2, "disagree": 0}, "on_each_pair's_order": {"agree": 1, "disagree": 0}, "mean_difference": -0.03, "mean_absolute_difference_as_percent_of_the_mean_size": 5.6, "mean_absolute_difference_in_changes_between_members_as_percent_of_their_mean_size": 21.2}, "optB88-vdW against rev-vdW-DF2": {"on_each_member's_sign": {"agree": 2, "disagree": 0}, "on_each_pair's_order": {"agree": 1, "disagree": 0}, "mean_difference": 0.025, "mean_absolute_difference_as_percent_of_the_mean_size": 5.2, "mean_absolute_difference_in_changes_between_members_as_percent_of_their_mean_size": 19.7}, "RPBE against rev-vdW-DF2": {"on_each_member's_sign": {"agree": 2, "disagree": 0}, "on_each_pair's_order": {"agree": 0, "disagree": 1}, "mean_difference": -0.125, "mean_absolute_difference_as_percent_of_the_mean_size": 32.1, "mean_absolute_difference_in_changes_between_members_as_percent_of_their_mean_size": 122.7}}}, {"quantity": "the barrier, as the rise from the reactants to the highest of them, the top and the products, in eV", "methods_and_checks": ["Plane-wave PAW DFT. rev-vdW-DF2 made the structures and vibrations, from starts that learned potentials proposed, and r²SCAN+rVV10, optB88-vdW and RPBE are single points on those structures. optB88-vdW is close kin to rev-vdW-DF2, so their agreement shows little, and RPBE has no dispersion, so it binds large fragments too weakly. A star marks what is adsorbed. Each fragment is alone in its cell on a clean face, where a film that grows is crowded and rough. Energies are electronic, with no zero-point energy unless they say so. Against 15 barriers of small molecules on Ru, Rh, Ir and NiAl, derived from measurements (three are those of functionals that match molecular beams, one of them RPBE), the mean absolute error was 0.41 eV (46% of the mean size) in rev-vdW-DF2, 0.50 (55%) in r²SCAN+rVV10, 0.35 (39%) in optB88-vdW and 0.16 (18%) in RPBE. On average rev-vdW-DF2 put the 7 from the gas 0.56 eV (77%) too low, the 5 splittings on the surface 0.29 eV (31%) too low and the 3 recombinations 0.28 eV (22%) too high. In rev-vdW-DF2, 29 differences between them of over 0.2 eV (0.87 on average) were 58% off, and 86% had the right sign. So rev-vdW-DF2 missed our pass mark (0.2 eV and 25%, with differences under 50% off and 85% right in sign). RPBE met it. Trends between faces are barely tested. No measured case had a halogen, a precursor or a large ligand, or was on Mo or a silicide. In all 26 whole reactions that were checked against tabulated enthalpies (of metal halides, carbonyls and RuO₄), all four methods put the way from the gaseous precursor to the film too far uphill, by a mean 1.6 to 1.9 eV a molecule (47% to 57% of the mean size). Their spread doesn't show this error, and how it's shared among the steps is unknown."], "members": [{"member": "HfN(100)", "note": "On the lowest proposed path DFT couldn't converge this step's saddle, so the barrier is only an estimate, which may be too high or too low. ", "rev-vdW-DF2": 1.25, "r²SCAN+rVV10": 1.35, "optB88-vdW": 1.28, "RPBE": 0.92}, {"member": "HfSi(210)", "note": "The reactants are still whole on both sides of this saddle, so it only changes how they're bound. Hf(N(CH3)2)3(Cp)* is taken as it lands from the gas, with no full bond from its Hf to the slab. A form with one may be much lower, and may be the one in which it lands on another face.", "rev-vdW-DF2": 0.48, "r²SCAN+rVV10": 0.48, "optB88-vdW": 0.46, "RPBE": 0.61}], "agreement": {"margin": 0.05, "all methods but RPBE": {"on_each_member's_sign": {"agree": 2, "disagree": 0}, "on_each_pair's_order": {"agree": 1, "disagree": 0}}, "all methods": {"on_each_member's_sign": {"agree": 2, "disagree": 0}, "on_each_pair's_order": {"agree": 1, "disagree": 0}}, "r²SCAN+rVV10 against rev-vdW-DF2": {"on_each_member's_sign": {"agree": 2, "disagree": 0}, "on_each_pair's_order": {"agree": 1, "disagree": 0}, "mean_difference": 0.05, "mean_absolute_difference_as_percent_of_the_mean_size": 5.8, "mean_absolute_difference_in_changes_between_members_as_percent_of_their_mean_size": 13.0}, "optB88-vdW against rev-vdW-DF2": {"on_each_member's_sign": {"agree": 2, "disagree": 0}, "on_each_pair's_order": {"agree": 1, "disagree": 0}, "mean_difference": 0.005, "mean_absolute_difference_as_percent_of_the_mean_size": 2.9, "mean_absolute_difference_in_changes_between_members_as_percent_of_their_mean_size": 6.5}, "RPBE against rev-vdW-DF2": {"on_each_member's_sign": {"agree": 2, "disagree": 0}, "on_each_pair's_order": {"agree": 1, "disagree": 0}, "mean_difference": -0.1, "mean_absolute_difference_as_percent_of_the_mean_size": 26.6, "mean_absolute_difference_in_changes_between_members_as_percent_of_their_mean_size": 59.7}}}]}